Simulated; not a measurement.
{"formula": "SrYIn6", "space_group": "P4/mmm", "property": "relaxed structure and formation energy", "method": {"name": "r²SCAN", "program": "dft", "known_error": "On alloys and other crystals with few anions or none in our tests, it missed measured formation enthalpies by 0.05 eV per atom and volumes by 1.5% on average. Its competing phases and elements may have used any of our builds. Put on one zero, their energies agreed within 0.13 meV per atom in nine of ten, but about one magnetic run in fifty ended in another state."}, "notes": ["A learned potential took the relaxation's first steps, and DFT finished it. No distortion of lower symmetry was looked for, except any that an order of spins or orbitals brings, so the crystal may be unstable against one.", "The hull is built from a list of measured and predicted phases of these elements, in the same method. Most of those were relaxed by a learned potential and then loosely by DFT, which in a few left the potential's cell as it was.", "In our tests the cohesive energies of 22 transition metals missed by 0.4 eV per atom on average, and a compound carries its elements' errors in proportion.", "The states at the Fermi level are averaged over about 0.1 eV.", "A label such as In1 counts that element's sites, in the structure's order.", "The formation energy is relative to fcc Sr (ferromagnetic in r²SCAN, unlike the real metal; the moments lower that metal by about 8 meV per Sr atom), hcp Y (ferromagnetic in r²SCAN, unlike the real metal; the moments lower that metal by about 40 meV per Y atom) and tetragonal In.", "Our list of phases has no other structure of this formula, so none was compared."], "values": {"formation_energy_eV_per_atom": -0.451, "energy_above_hull_meV_per_atom": 56, "cohesive_energy_eV_per_atom": 2.99, "band_gap_eV": 0.0, "states_at_fermi_level_per_eV_per_atom": 0.5, "unenhanced_sommerfeld_coefficient_mJ_per_K2_per_mol_of_atoms": 1.18, "density_g_per_cm3": 6.87, "volume_Å3_per_atom": 26.15, "magnetic_order": "none", "dimensions_of_bonding": 3, "is_polar": false, "nearest_neighbours_Å": {"In–In": 3.28, "Y–In": 3.28, "Sr–In": 3.33}, "neighbours": {"Sr": "12 In (4 at 3.33 and 8 at 3.39 Å) [cuboctahedron]", "Y": "12 In (8 at 3.28 and 4 at 3.33 Å) [cuboctahedron]", "In1": "4 Sr at 3.33 Å and 8 In at 3.39 Å [cuboctahedron]", "In2": "8 In at 3.28 Å and 4 Y at 3.33 Å [cuboctahedron]", "In3": "2 Y at 3.28 Å, 8 In (2 at 3.28, 4 at 3.33 and 2 at 3.39 Å) and 2 Sr at 3.39 Å [cuboctahedron]"}, "lowest_mixture_of_other_formulas": [{"formula": "YIn3", "space_group": "Pm-3m", "share_of_atoms": 0.5, "formation_energy_eV_per_atom": -0.528, "structure_is_from": "the Materials Project"}, {"formula": "SrIn4", "space_group": "I4/mmm", "share_of_atoms": 0.312, "formation_energy_eV_per_atom": -0.407, "structure_is_from": "the Materials Project"}, {"formula": "SrIn2", "space_group": "P6_3/mmc", "share_of_atoms": 0.188, "formation_energy_eV_per_atom": -0.621, "structure_is_from": "the Materials Project"}], "energy_above_that_mixture_meV_per_atom": 56}, "structure": {"cell": {"a": 4.711, "c": 9.425}, "sites": [["Sr", "1a", 0, 0, 0], ["Y", "1b", 0, 0, 0.5], ["In", "1c", 0.5, 0.5, 0], ["In", "1d", 0.5, 0.5, 0.5], ["In", "4i", 0, 0.5, 0.2585]], "relaxed_in": "r²SCAN", "before_relaxation": {"source": "a calculated one from the Alexandria database", "space_group": "P4/mmm", "cell": {"a": 4.744, "c": 9.525}, "sites": [["Sr", "1a", 0, 0, 0], ["Y", "1b", 0, 0, 0.5], ["In", "1c", 0.5, 0.5, 0], ["In", "1d", 0.5, 0.5, 0.5], ["In", "4i", 0, 0.5, 0.2582]]}}, "notes_on_the_results": {"notes": ["No moments survive from a start with parallel spins."]}, "run_times": {"relaxation_and_ground_state": ["The learned potential PET-MAD, first guess at the structure, which DFT may not use (8 atoms): 11 s on 4 vCPUs (Intel Xeon).", "r²SCAN single point, 4 runs (8 atoms): from 7 s (192 k-points, light settings) to 15 s (432 k-points) on 4 vCPUs (AMD EPYC), summing to 43 s.", "r²SCAN relaxation (8 atoms, 192 k-points, 4 steps): 17 s on 4 vCPUs (AMD EPYC).", "r²SCAN relaxation (8 atoms, 432 k-points, 4 steps): 8 s on 16 vCPUs (AMD EPYC).", "r²SCAN single point with band energies (8 atoms, 216 k-points, bands at 121 k-points): 9 s on 16 vCPUs (AMD EPYC).", "Together these used 9.3 vCPU-minutes."]}}